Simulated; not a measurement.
{"formula": "Rb2EuP2O7", "space_group": "C2/c", "property": "relaxed structure and formation energy", "method": {"name": "r²SCAN", "program": "dft", "known_error": "On oxides and halides in our tests, it missed measured formation enthalpies by 0.07 eV per atom and volumes by 1% on average. Its competing phases and elements may have used any of our builds. Put on one zero, their energies agreed within 0.13 meV per atom in nine of ten, but about one magnetic run in fifty ended in another state."}, "notes": ["A learned potential took the relaxation's first steps, and DFT finished it. No distortion of lower symmetry was looked for, except any that an order of spins or orbitals brings, so the crystal may be unstable against one.", "The hull is built from a list of measured and predicted phases of these elements, in the same method. Most of those were relaxed by a learned potential and then loosely by DFT, which in a few left the potential's cell as it was.", "A label such as O1 counts that element's sites, in the structure's order.", "The formation energy is relative to bcc Rb, distorted bcc Eu (antiferromagnetic in r²SCAN), black P (measured enthalpies usually start from red P or else from white P, which lies higher) and O₂ molecules.", "Our list of phases has no other structure of this formula, so none was compared.", "r²SCAN can make the volume of a compound of divalent Eu 5% too small.", "r²SCAN can choose the wrong magnetic order, or give one to a crystal that really has none."], "caution": "Some of these results are doubtful; see the notes after them.", "structure": {"cell": {"a": 10.293, "b": 5.885, "c": 13.464, "beta": 107.07}, "sites": [["Rb", "8f", 0.1488, 0.2186, 0.6662], ["Eu", "4c", 0.25, 0.25, 0], ["P", "8f", 0.0269, 0.274, 0.3649], ["O", "4e", 0, 0.157, 0.25], ["O", "8f", 0.1009, 0.4973, 0.3642], ["O", "8f", 0.1148, 0.3055, 0.1233], ["O", "8f", 0.1106, 0.0941, 0.436]], "relaxed_in": "r²SCAN", "before_relaxation": {"source": "a guess, made by putting other elements into another crystal's structure, and relaxing or resizing it with learned potentials", "space_group": "C2/c", "cell": {"a": 10.337, "b": 5.917, "c": 13.601, "beta": 106.76}, "sites": [["Rb", "8f", 0.1465, 0.2221, 0.6618], ["Eu", "4c", 0.25, 0.25, 0], ["P", "8f", 0.0291, 0.2696, 0.3656], ["O", "4e", 0, 0.166, 0.25], ["O", "8f", 0.1026, 0.4923, 0.3698], ["O", "8f", 0.1096, 0.2963, 0.1183], ["O", "8f", 0.1134, 0.0853, 0.4312]]}}, "values": {"formation_energy_eV_per_atom": -2.69, "energy_above_hull_meV_per_atom": 0, "cohesive_energy_eV_per_atom": 5.22, "band_gap_eV": 0.43, "gap_is_direct": true, "least_direct_gap_eV": 0.43, "density_g_per_cm3": 4.23, "volume_Å3_per_atom": 16.24, "magnetic_order": "ferromagnetic", "kind_of_order_is_decided_in_this_method": false, "net_moment_μB_per_formula_unit": 7.0, "dimensions_of_bonding": 3, "is_polar": false, "nearest_neighbours_Å": {"P–O": 1.51, "Eu–O": 2.48, "Rb–O": 2.86}, "neighbours": {"Rb": "10 O at 2.86 to 3.35 Å [1 more O at 3.53 Å]", "Eu": "6 O (2 at 2.48, 2 at 2.49 and 2 at 2.50 Å) [EuO₆ octahedron, angles 86 to 94°]", "P": "4 O (1 at 1.51, 2 at 1.52 and 1 at 1.64 Å)", "O1": "2 P at 1.64 Å (130° apart) and 2 Rb at 3.09 Å", "O2, O3 and O4": "1 P at 1.51 to 1.52 Å, 1 Eu at 2.48 to 2.50 Å and 3 Rb at 2.86 to 3.35 Å"}, "shortest_distances_of_other_pairs_Å": {"Rb–P": 3.38, "Rb–Eu": 3.88, "Rb–Rb": 3.92}, "lowest_mixture_of_other_formulas": [{"formula": "Rb5P3O10", "space_group": "C2/c", "share_of_atoms": 0.597, "formation_energy_eV_per_atom": -2.433, "structure_is_by_analogy": true}, {"formula": "Eu5(PO4)4", "space_group": "P-1", "share_of_atoms": 0.291, "formation_energy_eV_per_atom": -3.07, "structure_is_by_analogy": true}, {"formula": "Eu5O(PO4)3", "space_group": "P6_3/m", "share_of_atoms": 0.106, "formation_energy_eV_per_atom": -3.148, "structure_is_from": "the Materials Project"}, {"formula": "RbP7", "space_group": "Pbcm", "share_of_atoms": 0.006, "formation_energy_eV_per_atom": -0.248, "structure_is_by_analogy": true}], "energy_above_that_mixture_meV_per_atom": -9}, "notes_on_the_results": {"notes": ["The lowest orders that were compared lie within 1 meV per magnetic atom of each other, so in this method the crystal would order only below about 10 K, if at all, unless other pairs of spins couple more strongly.", "Through its 6 O, Eu shares corners with 6 P. Through its 4 O, P shares corners with 3 Eu and 1 P (P–O–P 130°). That count leaves out Rb.", "The relaxed crystal is itself among the listed phases, one built by analogy with a form of Rb₂SrP₂O₇.", "The magnetic order is undecided, since the lowest states are too close to rank with confidence.", "The gap depends on the order: in r²SCAN and on the same k-points, another state, with opposed spins and no net moment, has a gap that is 0.06 eV wider.", "The band gap is direct, at Γ. Both edges of the gap belong to the majority spin. The valence bands are as high at the zone-boundary point k = (0.5, 0.5, −0.5), to within 0.01 eV. r²SCAN puts europium's filled 4f states too high, so the real gap may be much wider than r²SCAN's. Here k is in the reciprocal axes of the conventional cell."]}, "run_times": {"relaxation_and_ground_state": ["The learned potential PET-OMat, first guess at the structure, which DFT may not use (24 atoms): 7 s on 4 vCPUs (AMD EPYC).", "r²SCAN single point, 18 runs (spin-polarised): from 11 s (24 atoms, 64 k-points, light settings) to 56 s (96 atoms, 18 k-points, light settings) on 16 vCPUs, summing to 8.6 min.", "r²SCAN relaxation (24 atoms, 50 k-points, spin-polarised, 7 steps): 34 s on 16 vCPUs (Intel Xeon).", "r²SCAN single point with band energies, 2 runs (24 atoms, 120 k-points, spin-polarised): 32 s (bands at 19 k-points) and 63 s (bands at 105 k-points) on 16 vCPUs (Intel Xeon).", "Together these used 2.9 vCPU-hours."]}}